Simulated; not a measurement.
{"formula": "NiPt3", "space_group": "P4/mmm", "property": "magnetic ground state among collinear orders", "method": {"name": "r²SCAN", "program": "dft", "known_error": "On metals of V to Ni other than oxides and halides in our tests, it told rightly whether a magnet has a net moment or is an antiferromagnet in 82 of 96, made strong magnets' net moments 14% too large on average, and gave moments to 13 of 22 that have no magnetic order. Its competing phases and elements may have used one too. Put on one zero, their energies agreed within 0.13 meV per atom in nine of ten, but about one magnetic run in fifty ended in another state."}, "notes": ["The moments are spins alone, and a site's is that within a sphere whose radius is about 0.4 of its atom's shortest bond.", "A label such as Pt1 counts that element's sites, in the structure's order.", "The values with spin–orbit coupling rest on a further run, with no atom moved and the spins started along c. All the others leave it out.", "Moments that are too large can reverse the polarisation's sign, as they do in iron.", "In our tests r²SCAN made most magnetic metals' net moments too large, a few by over half. A weak moment can be several times too large, and even a large one may not be real."], "caution": "Some of these results are doubtful; see the notes after them.", "structure": {"cell": {"a": 2.744, "c": 7.564}, "sites": [["Ni", "1a", 0, 0, 0], ["Pt", "1b", 0, 0, 0.5], ["Pt", "2h", 0.5, 0.5, 0.2284]], "relaxed_in": "r²SCAN", "starting_structure": "a calculated one from the Alexandria database"}, "values": {"magnetic_order": "ferromagnetic", "kind_of_order_is_decided_in_this_method": true, "net_moment_μB_per_formula_unit": 2.02, "magnetisation_T": 0.41, "site_moments_μB": {"Ni": 1.1, "Pt1": 0.24, "Pt2": 0.39}, "spin_polarisation_at_fermi_level_percent": -36, "with_spin_orbit": {"sizes_of_spin_moments_μB": {"Ni": 1.06, "Pt": {"from": 0.19, "to": 0.34}}, "net_spin_moment_μB_per_formula_unit": 1.84}, "without_it_on_the_same_k_points": {"sizes_of_spin_moments_μB": {"Ni": 1.1, "Pt": {"from": 0.24, "to": 0.39}}, "net_spin_moment_μB_per_formula_unit": 2.01}, "list_of_orders": [{"order": "parallel spins", "energy_meV_per_magnetic_atom": 0}, {"order": "spins opposed in none of the Ni–Ni pairs at 2.74 Å and half of the Pt2–Pt2 pairs at 4.11 Å", "energy_meV_per_magnetic_atom": 14.1}, {"order": "spins opposed in none of the Ni–Ni pairs at 2.74 Å and all of the Pt2–Pt2 pairs at 4.11 Å", "energy_meV_per_magnetic_atom": 23}]}, "ground_state": {"method": "r²SCAN", "program": "dft", "energy_above_hull_meV_per_atom": 3}, "notes_on_the_results": {"notes": ["By their coarse meshes of k-points, the list's energies can be several meV off.", "The polarisation is averaged over about 0.1 eV, and is negative since it favours the minority spin.", "This is the lowest state found from 12 collinear starts. The list's distances and energies, per Ni, are from rougher runs with fewer k-points, on the structure relaxed from parallel spins. With the two compared states relaxed and with the full k-points, the best other state of short period lies 21 meV per Ni higher. An order that turns over less often, as with two layers up and two down, lies closer to parallel spins, at +10.0 meV per Ni with the full k-points, but isn't counted as the best other state. The list leaves out further states, from +69 up."]}}